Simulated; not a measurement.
{"material": "amorphous Ta₀.₉Ge₀.₁O₂.₄₅ on Si", "family": "amorphous insulators on silicon, germanium and other cubic channels", "design": {"channel": "Si", "host": "Ta", "guest": "Ge", "share": 0.1, "nitrogen": 0}, "what": "one periodic stack of amorphous Ta₀.₉Ge₀.₁O₂.₄₅ and Si(001), with two interfaces", "formula": "Ta28Ge3O92Si88", "method": "A stack is periodic, with two abrupt interfaces on Si(001), and has no native oxide, interlayer, hydrogen or fixed charge. The insulator has just enough extra anions to take the electrons of the faces' cut bonds. The insulator was melted and quenched between the faces by the learned potential PET-MAD, with every mass set to 25 u, under restraints that keep the channel whole, its back bonds free of anions, the anions apart and the film unpolarised. Then r²SCAN relaxed it for up to about eight steps at one k-point, with the channel's inner planes held, and lined up the two sides by the potentials at their atoms. The insulator's edges are medians over 6 cells of the glass alone, which PET-MAD quenched and r²SCAN relaxed. They are from PBE0 with 1/ε∞ of exact exchange, in one snapshot of PET-MAD's zero-point and 300 K vibrations. The channel's edges are HSE06's at r²SCAN's lattice, with the valence edge raised as spin–orbit coupling raises r²SCAN's. The code is our DFT code, but for the channel's lattice and spin–orbit shift and the glass's ε∞, which are VASP's.", "check_against_measurements": {"summary": "This method failed its check, against internal photoemission from one group on 12 channels and photoemission from seven groups on silicon. Between channels, a change in the insulator's conduction edge over the channel's valence edge was 0.68 eV off (root mean square), where 0.5 was allowed and predicting no change gives 0.70. A change of insulator was 0.69 eV off for electrons, against 0.64, and 0.87 for holes, against 0.92. Without silica, both were about twice as far off as predicting no change. Against internal photoemission, the conduction edges of insulators other than silica lay 0.5 eV too low on silicon, on average, and 0.5 eV too high on germanium. Barriers for holes were 0.7 eV too high on average, and Al₂O₃'s and HfO₂'s on silicon 0.9 to 2.3 eV too high. Nine of the alloy channels weren't compared, SiGe among them. The channel's gap, which the barrier for electrons subtracts, is unchecked, as are the density, the permittivity and the bonds.", "properties": {}}, "caveats": ["The potential feels no long-range field, and it sets where the ions near the interface end up, and so the interface's dipole. Melting eight pairs again in r²SCAN moved their mean barriers by up to 0.7 eV, and the standard errors leave that out.", "A stack has a gap if r²SCAN gives it over 0.3 eV at its one k-point. The others are averaged in, and the mean is unsound if they are the majority.", "By our own rule, a cell is partly crystallised if its cations' strongest Bragg peak is over half a perfect crystal's. Glassy ones have 0.15 to 0.4 of it, and some lie between.", "The hybrid's gaps of these glasses can miss those of real films by about 2 eV either way. Silica's is 9.9 eV against a measured 8.9 (Afanas'ev and Stesmans, 2000)."], "against_photoemission": "This very pair wasn't compared. In the check's Ta₂O₅ on Si, the barrier for holes is 0.53 eV above one group's measured value. This design may miss by another amount.", "this_stack": {"electron_barrier_ev": null, "hole_barrier_ev": null, "r2scan_gap_at_one_k_point_ev": 0.084}, "mean_of_all_stacks": {"electron_barrier_ev": null, "hole_barrier_ev": null, "percent_with_a_gap": 10.0}, "partly_crystallised": false, "strongest_bragg_peak_of_the_cations": 0.385, "mean_atom_of_the_channel_faces": {"bonds_to_insulator_anions": 2.062, "bonds_to_insulator_cations": 0.0, "bonds_along_the_face": 0.0, "share_with_under_four_bonds": 0.0}, "largest_force_left_ev_angstrom": 0.118, "quench_ps": 13.8, "structure_from_learned_potential": {"lattice_angstrom": [[10.88, 0.0, 0.0], [0.0, 10.88, 0.0], [0.0, 0.0, 32.427]], "sites_fractional": [["Si", 0.9697, 0.9795, 0.4208], ["Si", 0.2674, 0.2576, 0.4202], ["Si", 0.0136, 0.5317, 0.4162], ["Si", 0.2262, 0.7267, 0.4216], ["Si", 0.5134, 0.0337, 0.419], ["Si", 0.7219, 0.233, 0.4192], ["Si", 0.4325, 0.4866, 0.4402], ["Si", 0.7736, 0.7687, 0.4131], ["Si", 0.1236, 0.3745, 0.3809], ["Si", 0.3745, 0.1292, 0.3747], ["Si", 0.1246, 0.8781, 0.3809], ["Si", 0.3743, 0.6139, 0.3822], ["Si", 0.6278, 0.3707, 0.3735], ["Si", 0.8693, 0.1252, 0.3791], ["Si", 0.6176, 0.878, 0.3798], ["Si", 0.88, 0.6315, 0.3712], ["Si", 0.9986, 0.25, 0.3376], ["Si", 0.2489, 0.9984, 0.3364], ["Si", 0.0078, 0.7585, 0.3338], ["Si", 0.2485, 0.4972, 0.337], ["Si", 0.5002, 0.2521, 0.3336], ["Si", 0.7461, 0.9995, 0.3362], ["Si", 0.497, 0.7456, 0.3385], ["Si", 0.7501, 0.5, 0.3345], ["Si", 0.125, 0.125, 0.2936], ["Si", 0.375, 0.375, 0.2936], ["Si", 0.125, 0.625, 0.2936], ["Si", 0.375, 0.875, 0.2936], ["Si", 0.625, 0.125, 0.2936], ["Si", 0.875, 0.375, 0.2936], ["Si", 0.625, 0.625, 0.2936], ["Si", 0.875, 0.875, 0.2936], ["Si", 0.0, 0.0, 0.2516], ["Si", 0.25, 0.25, 0.2516], ["Si", 0.0, 0.5, 0.2516], ["Si", 0.25, 0.75, 0.2516], ["Si", 0.5, 0.0, 0.2516], ["Si", 0.75, 0.25, 0.2516], ["Si", 0.5, 0.5, 0.2516], ["Si", 0.75, 0.75, 0.2516], ["Si", 0.125, 0.375, 0.2097], ["Si", 0.375, 0.125, 0.2097], ["Si", 0.125, 0.875, 0.2097], ["Si", 0.375, 0.625, 0.2097], ["Si", 0.625, 0.375, 0.2097], ["Si", 0.875, 0.125, 0.2097], ["Si", 0.625, 0.875, 0.2097], ["Si", 0.875, 0.625, 0.2097], ["Si", 0.0, 0.25, 0.1678], ["Si", 0.25, 0.0, 0.1678], ["Si", 0.0, 0.75, 0.1678], ["Si", 0.25, 0.5, 0.1678], ["Si", 0.5, 0.25, 0.1678], ["Si", 0.75, 0.0, 0.1678], ["Si", 0.5, 0.75, 0.1678], ["Si", 0.75, 0.5, 0.1678], ["Si", 0.125, 0.125, 0.1258], ["Si", 0.375, 0.375, 0.1258], ["Si", 0.125, 0.625, 0.1258], ["Si", 0.375, 0.875, 0.1258], ["Si", 0.625, 0.125, 0.1258], ["Si", 0.875, 0.375, 0.1258], ["Si", 0.625, 0.625, 0.1258], ["Si", 0.875, 0.875, 0.1258], ["Si", 0.9969, 0.0014, 0.084], ["Si", 0.2542, 0.2472, 0.0824], ["Si", 0.0067, 0.4918, 0.0855], ["Si", 0.2474, 0.753, 0.0872], ["Si", 0.5034, 0.9984, 0.0822], ["Si", 0.7449, 0.2515, 0.0837], ["Si", 0.5029, 0.4959, 0.0831], ["Si", 0.7481, 0.75, 0.0829], ["Si", 0.1253, 0.3662, 0.0403], ["Si", 0.3835, 0.1287, 0.0392], ["Si", 0.1241, 0.8742, 0.0448], ["Si", 0.3696, 0.6262, 0.0477], ["Si", 0.6208, 0.3692, 0.038], ["Si", 0.866, 0.1215, 0.0427], ["Si", 0.6231, 0.8687, 0.0378], ["Si", 0.877, 0.615, 0.0471], ["Si", 0.9766, 0.2562, 0.0008], ["Si", 0.2733, 0.9758, 0.0051], ["Si", 0.0151, 0.7249, 0.0074], ["Si", 0.2265, 0.5274, 0.0059], ["Si", 0.5179, 0.2317, 0.989], ["Si", 0.7248, 0.0214, 0.9978], ["Si", 0.4667, 0.7575, 0.0011], ["Si", 0.7816, 0.4711, 0.004], ["O", 0.1259, 0.7416, 0.7091], ["O", 0.201, 0.233, 0.729], ["Ta", 0.7019, 0.0717, 0.8624], ["Ta", 0.8735, 0.3027, 0.8643], ["O", 0.3713, 0.8703, 0.9911], ["O", 0.8173, 0.798, 0.5295], ["O", 0.5489, 0.4986, 0.9096], ["O", 0.0934, 0.5527, 0.7547], ["O", 0.7232, 0.6829, 0.4537], ["Ta", 0.5671, 0.9698, 0.7632], ["O", 0.3702, 0.8502, 0.5384], ["O", 0.3217, 0.7717, 0.6292], ["O", 0.8103, 0.383, 0.8134], ["O", 0.3393, 0.4489, 0.8858], ["O", 0.7143, 0.1044, 0.7388], ["Ta", 0.207, 0.023, 0.6515], ["O", 0.8804, 0.3659, 0.9883], ["O", 0.8703, 0.8687, 0.4325], ["O", 0.4698, 0.8653, 0.7997], ["O", 0.1085, 0.6069, 0.635], ["Ta", 0.4375, 0.8646, 0.8565], ["O", 0.8058, 0.9362, 0.8718], ["Ta", 0.2428, 0.0485, 0.7499], ["O", 0.0187, 0.1832, 0.959], ["O", 0.7311, 0.7375, 0.9165], ["O", 0.6237, 0.1277, 0.4333], ["O", 0.9704, 0.7343, 0.8891], ["O", 0.4108, 0.0663, 0.7579], ["O", 0.3056, 0.501, 0.9644], ["O", 0.9168, 0.502, 0.4538], ["O", 0.4633, 0.7249, 0.6941], ["O", 0.8136, 0.8796, 0.6918], ["O", 0.5531, 0.4042, 0.8335], ["Ta", 0.3518, 0.6845, 0.5142], ["O", 0.5766, 0.4873, 0.4538], ["O", 0.9029, 0.6385, 0.6959], ["O", 0.5565, 0.9644, 0.8802], ["Ta", 0.1219, 0.1109, 0.5054], ["Ta", 0.4414, 0.8698, 0.6587], ["O", 0.4457, 0.7068, 0.8753], ["Ta", 0.7084, 0.5682, 0.9054], ["O", 0.2099, 0.1845, 0.458], ["Ta", 0.0392, 0.2169, 0.6931], ["O", 0.5916, 0.8748, 0.5012], ["O", 0.8872, 0.1404, 0.6767], ["O", 0.3702, 0.2327, 0.8532], ["Ge", 0.1052, 0.0785, 0.9306], ["O", 0.6669, 0.0901, 0.6372], ["Ge", 0.9236, 0.8869, 0.5584], ["O", 0.437, 0.01, 0.4617], ["O", 0.1231, 0.9015, 0.6253], ["O", 0.2742, 0.9046, 0.8691], ["Ge", 0.6536, 0.9894, 0.5951], ["O", 0.758, 0.3075, 0.4622], ["O", 0.0117, 0.7631, 0.5767], ["Ta", 0.6595, 0.4985, 0.7984], ["Ta", 0.1323, 0.7356, 0.7694], ["Ta", 0.6723, 0.7316, 0.5093], ["O", 0.3066, 0.9496, 0.697], ["Ta", 0.0669, 0.5853, 0.6923], ["O", 0.7004, 0.5927, 0.8464], ["Ta", 0.4054, 0.6018, 0.7317], ["O", 0.0622, 0.244, 0.5259], ["O", 0.623, 0.1239, 0.9832], ["O", 0.105, 0.047, 0.7064], ["O", 0.5426, 0.5896, 0.7671], ["O", 0.5667, 0.9614, 0.7002], ["Ta", 0.3779, 0.5858, 0.9189], ["Ta", 0.4832, 0.3317, 0.8832], ["Ta", 0.7874, 0.2465, 0.7701], ["O", 0.2272, 0.6861, 0.9135], ["O", 0.039, 0.3147, 0.8571], ["Ta", 0.748, 0.4814, 0.4679], ["O", 0.4724, 0.2813, 0.9442], ["O", 0.2852, 0.769, 0.4666], ["O", 0.0133, 0.0411, 0.4628], ["O", 0.9583, 0.7879, 0.7696], ["O", 0.0661, 0.3959, 0.6942], ["O", 0.6732, 0.363, 0.754], ["O", 0.7778, 0.6046, 0.7659], ["O", 0.7372, 0.5446, 0.5192], ["O", 0.3592, 0.5421, 0.4804], ["O", 0.3837, 0.4234, 0.748], ["O", 0.1386, 0.7208, 0.8294], ["O", 0.118, 0.6243, 0.9925], ["O", 0.9439, 0.7847, 0.9692], ["O", 0.2376, 0.6497, 0.5559], ["O", 0.1312, 0.1816, 0.6436], ["O", 0.8205, 0.1614, 0.8217], ["Ta", 0.1653, 0.7335, 0.6026], ["O", 0.7886, 0.9688, 0.9562], ["Ta", 0.8628, 0.8486, 0.9202], ["O", 0.3803, 0.3487, 0.4351], ["O", 0.181, 0.1206, 0.8013], ["Ta", 0.1323, 0.7888, 0.8816], ["O", 0.8116, 0.957, 0.5908], ["O", 0.6136, 0.2145, 0.8805], ["O", 0.5705, 0.8669, 0.6188], ["O", 0.3625, 0.0157, 0.6277], ["O", 0.8249, 0.4381, 0.8965], ["Ta", 0.2005, 0.2414, 0.8406], ["Ta", 0.2146, 0.4058, 0.7444], ["O", 0.6216, 0.0607, 0.8088], ["O", 0.5198, 0.6614, 0.5297], ["O", 0.1977, 0.8985, 0.7725], ["Ta", 0.7474, 0.0335, 0.685], ["O", 0.0428, 0.9401, 0.9104], ["O", 0.2942, 0.0833, 0.5291], ["O", 0.6888, 0.843, 0.7604], ["O", 0.1163, 0.6285, 0.4341], ["O", 0.1719, 0.1508, 0.8898], ["O", 0.0319, 0.9895, 0.5417], ["O", 0.4795, 0.6819, 0.9583], ["O", 0.3057, 0.6784, 0.7684], ["O", 0.5637, 0.0548, 0.5565], ["Ta", 0.8233, 0.7446, 0.7387], ["O", 0.2233, 0.0322, 0.9622], ["Ta", 0.4377, 0.9947, 0.5197], ["O", 0.2593, 0.5367, 0.7], ["O", 0.2026, 0.3752, 0.8013], ["O", 0.9377, 0.2532, 0.745], ["O", 0.833, 0.1667, 0.8961], ["O", 0.7345, 0.5414, 0.9636]]}, "structure_after_r2scan": {"lattice_angstrom": [[10.88, 0.0, 0.0], [0.0, 10.88, 0.0], [0.0, 0.0, 32.427]], "sites_fractional": [["Si", 0.9648, 0.9748, 0.4194], ["Si", 0.2567, 0.2548, 0.4183], ["Si", 0.0021, 0.532, 0.4138], ["Si", 0.2164, 0.7224, 0.4213], ["Si", 0.5104, 0.0307, 0.4159], ["Si", 0.7205, 0.2289, 0.4172], ["Si", 0.414, 0.4836, 0.4423], ["Si", 0.7663, 0.7683, 0.4106], ["Si", 0.116, 0.3749, 0.3802], ["Si", 0.3714, 0.1319, 0.3737], ["Si", 0.1233, 0.8778, 0.3806], ["Si", 0.3675, 0.6123, 0.3835], ["Si", 0.6311, 0.3847, 0.3768], ["Si", 0.869, 0.1227, 0.3784], ["Si", 0.6136, 0.8775, 0.3772], ["Si", 0.8758, 0.6343, 0.3686], ["Si", 0.9966, 0.2483, 0.3367], ["Si", 0.2484, 0.998, 0.3358], ["Si", 0.0082, 0.7594, 0.3331], ["Si", 0.2459, 0.4957, 0.337], ["Si", 0.5046, 0.2573, 0.3353], ["Si", 0.7455, 0.999, 0.3352], ["Si", 0.4926, 0.7416, 0.3382], ["Si", 0.7514, 0.4984, 0.3329], ["Si", 0.125, 0.125, 0.2936], ["Si", 0.375, 0.375, 0.2936], ["Si", 0.125, 0.625, 0.2936], ["Si", 0.375, 0.875, 0.2936], ["Si", 0.625, 0.125, 0.2936], ["Si", 0.875, 0.375, 0.2936], ["Si", 0.625, 0.625, 0.2936], ["Si", 0.875, 0.875, 0.2936], ["Si", 0.0, 0.0, 0.2516], ["Si", 0.25, 0.25, 0.2516], ["Si", 0.0, 0.5, 0.2516], ["Si", 0.25, 0.75, 0.2516], ["Si", 0.5, 0.0, 0.2516], ["Si", 0.75, 0.25, 0.2516], ["Si", 0.5, 0.5, 0.2516], ["Si", 0.75, 0.75, 0.2516], ["Si", 0.125, 0.375, 0.2097], ["Si", 0.375, 0.125, 0.2097], ["Si", 0.125, 0.875, 0.2097], ["Si", 0.375, 0.625, 0.2097], ["Si", 0.625, 0.375, 0.2097], ["Si", 0.875, 0.125, 0.2097], ["Si", 0.625, 0.875, 0.2097], ["Si", 0.875, 0.625, 0.2097], ["Si", 0.0, 0.25, 0.1678], ["Si", 0.25, 0.0, 0.1678], ["Si", 0.0, 0.75, 0.1678], ["Si", 0.25, 0.5, 0.1678], ["Si", 0.5, 0.25, 0.1678], ["Si", 0.75, 0.0, 0.1678], ["Si", 0.5, 0.75, 0.1678], ["Si", 0.75, 0.5, 0.1678], ["Si", 0.125, 0.125, 0.1258], ["Si", 0.375, 0.375, 0.1258], ["Si", 0.125, 0.625, 0.1258], ["Si", 0.375, 0.875, 0.1258], ["Si", 0.625, 0.125, 0.1258], ["Si", 0.875, 0.375, 0.1258], ["Si", 0.625, 0.625, 0.1258], ["Si", 0.875, 0.875, 0.1258], ["Si", 0.9981, 0.0015, 0.0839], ["Si", 0.2548, 0.2476, 0.0824], ["Si", 0.0073, 0.4926, 0.0856], ["Si", 0.2469, 0.7547, 0.0866], ["Si", 0.5048, 0.9986, 0.0825], ["Si", 0.7449, 0.2523, 0.0838], ["Si", 0.5026, 0.4968, 0.0832], ["Si", 0.7489, 0.7505, 0.0833], ["Si", 0.1296, 0.3708, 0.0402], ["Si", 0.3869, 0.1306, 0.0395], ["Si", 0.1264, 0.8787, 0.0431], ["Si", 0.3724, 0.6291, 0.0475], ["Si", 0.6228, 0.3732, 0.0378], ["Si", 0.8691, 0.125, 0.043], ["Si", 0.6268, 0.8715, 0.0376], ["Si", 0.8794, 0.618, 0.0473], ["Si", 0.9783, 0.2635, 0.0023], ["Si", 0.2801, 0.9793, 0.0044], ["Si", 0.0189, 0.7254, 0.0078], ["Si", 0.2303, 0.5325, 0.0053], ["Si", 0.5235, 0.2329, 0.9905], ["Si", 0.7291, 0.0261, 0.9986], ["Si", 0.4702, 0.7619, 0.0017], ["Si", 0.7844, 0.4755, 0.0045], ["O", 0.129, 0.7521, 0.7102], ["O", 0.2068, 0.2425, 0.73], ["Ta", 0.7247, 0.0905, 0.8639], ["Ta", 0.8873, 0.3211, 0.8666], ["O", 0.3734, 0.8713, 0.9885], ["O", 0.8258, 0.7798, 0.5249], ["O", 0.5556, 0.5045, 0.9099], ["O", 0.1037, 0.5649, 0.7572], ["O", 0.7029, 0.6865, 0.4498], ["Ta", 0.5802, 0.9907, 0.7613], ["O", 0.3694, 0.8491, 0.5371], ["O", 0.3182, 0.7828, 0.6304], ["O", 0.8067, 0.3852, 0.8168], ["O", 0.3471, 0.4597, 0.8851], ["O", 0.711, 0.1145, 0.7332], ["Ta", 0.2054, 0.0342, 0.6529], ["O", 0.8818, 0.3706, 0.9874], ["O", 0.8648, 0.8646, 0.4308], ["O", 0.4876, 0.8918, 0.8015], ["O", 0.1107, 0.6112, 0.6369], ["Ta", 0.4525, 0.8828, 0.8579], ["O", 0.8223, 0.9517, 0.8724], ["Ta", 0.2504, 0.0612, 0.7512], ["O", 0.0263, 0.1935, 0.9603], ["O", 0.7384, 0.7497, 0.9147], ["O", 0.6176, 0.1268, 0.4302], ["O", 0.9827, 0.7478, 0.8885], ["O", 0.4195, 0.0803, 0.7582], ["O", 0.3094, 0.5097, 0.9629], ["O", 0.8962, 0.4945, 0.4475], ["O", 0.468, 0.7322, 0.6924], ["O", 0.8143, 0.8832, 0.6908], ["O", 0.5464, 0.4156, 0.833], ["Ta", 0.3406, 0.6836, 0.5134], ["O", 0.5518, 0.479, 0.4608], ["O", 0.9083, 0.6474, 0.698], ["O", 0.5736, 0.9888, 0.8781], ["Ta", 0.1186, 0.1006, 0.5034], ["Ta", 0.4398, 0.8794, 0.658], ["O", 0.4593, 0.7237, 0.8765], ["Ta", 0.7142, 0.58, 0.9067], ["O", 0.1976, 0.1762, 0.4548], ["Ta", 0.0371, 0.2233, 0.6968], ["O", 0.5977, 0.8747, 0.5072], ["O", 0.8926, 0.1423, 0.6752], ["O", 0.376, 0.2366, 0.857], ["Ge", 0.114, 0.0894, 0.9331], ["O", 0.6729, 0.0918, 0.6335], ["Ge", 0.9191, 0.877, 0.5547], ["O", 0.4413, 0.9947, 0.4592], ["O", 0.1221, 0.9134, 0.6261], ["O", 0.2879, 0.9194, 0.8701], ["Ge", 0.6497, 0.9934, 0.591], ["O", 0.7504, 0.2951, 0.4629], ["O", 0.9991, 0.764, 0.583], ["Ta", 0.6583, 0.5021, 0.7999], ["Ta", 0.1395, 0.7461, 0.7711], ["Ta", 0.6716, 0.7227, 0.5069], ["O", 0.3088, 0.9623, 0.6981], ["Ta", 0.072, 0.5954, 0.694], ["O", 0.7023, 0.5967, 0.847], ["Ta", 0.4117, 0.6126, 0.7308], ["O", 0.0572, 0.2279, 0.5271], ["O", 0.6275, 0.1259, 0.9816], ["O", 0.1065, 0.057, 0.7094], ["O", 0.5454, 0.5964, 0.767], ["O", 0.5668, 0.9667, 0.7003], ["Ta", 0.3854, 0.5969, 0.919], ["Ta", 0.4896, 0.3396, 0.8858], ["Ta", 0.7782, 0.2374, 0.7753], ["O", 0.2377, 0.6996, 0.9138], ["O", 0.0523, 0.3405, 0.8581], ["Ta", 0.7278, 0.4671, 0.4635], ["O", 0.4793, 0.2831, 0.9445], ["O", 0.275, 0.7694, 0.4661], ["O", 0.0031, 0.0351, 0.4623], ["O", 0.9643, 0.7948, 0.7706], ["O", 0.0678, 0.4035, 0.6992], ["O", 0.6747, 0.3626, 0.7579], ["O", 0.777, 0.6154, 0.7665], ["O", 0.7299, 0.5417, 0.5141], ["O", 0.3314, 0.5392, 0.4807], ["O", 0.3919, 0.4305, 0.7443], ["O", 0.1509, 0.7375, 0.8303], ["O", 0.1208, 0.6267, 0.9908], ["O", 0.9449, 0.782, 0.9689], ["O", 0.2283, 0.6595, 0.5578], ["O", 0.1298, 0.1918, 0.6465], ["O", 0.8538, 0.1719, 0.8263], ["Ta", 0.159, 0.7414, 0.6039], ["O", 0.7966, 0.9757, 0.9567], ["Ta", 0.8736, 0.857, 0.9213], ["O", 0.3663, 0.3447, 0.4358], ["O", 0.1908, 0.1352, 0.8026], ["Ta", 0.1441, 0.8054, 0.883], ["O", 0.8043, 0.956, 0.5834], ["O", 0.6295, 0.2371, 0.8776], ["O", 0.5663, 0.8755, 0.6176], ["O", 0.3612, 0.0259, 0.6286], ["O", 0.8396, 0.4603, 0.8971], ["Ta", 0.209, 0.2544, 0.8429], ["Ta", 0.2225, 0.4147, 0.7452], ["O", 0.6559, 0.0991, 0.8042], ["O", 0.5096, 0.6582, 0.5237], ["O", 0.2028, 0.9107, 0.773], ["Ta", 0.7528, 0.0379, 0.6814], ["O", 0.0524, 0.9492, 0.9141], ["O", 0.2916, 0.0768, 0.5246], ["O", 0.6989, 0.862, 0.7616], ["O", 0.1037, 0.6273, 0.4339], ["O", 0.1656, 0.1586, 0.8892], ["O", 0.0395, 0.9658, 0.5381], ["O", 0.4903, 0.6852, 0.9587], ["O", 0.3146, 0.6937, 0.7672], ["O", 0.5539, 0.0649, 0.5558], ["Ta", 0.8273, 0.7534, 0.74], ["O", 0.2399, 0.0455, 0.9612], ["Ta", 0.4389, 0.9907, 0.5174], ["O", 0.2615, 0.5483, 0.701], ["O", 0.2184, 0.385, 0.8018], ["O", 0.9263, 0.2443, 0.7464], ["O", 0.8414, 0.1861, 0.8998], ["O", 0.7376, 0.5496, 0.9641]]}, "definitions": "The barrier for holes is the channel's valence edge less the insulator's, and that for electrons is the insulator's conduction edge less the channel's. By our own rule, the glass's valence edge passes over one filled level for every 20 anions, which in oxides usually puts it 0.2 to 0.7 eV under the highest, and with nitrogen can put it further. Its conduction edge passes over up to as many empty levels that are spread over fewer than ten atoms.", "notes_on_the_results": {"why_null": "Most of this design's stacks have no gap, so charge can cross their interfaces and pin the line-up. The mean barriers are left null, as are those of each stack with no gap."}, "run_times": ["r²SCAN and HSE06 on the channel's crystal in our DFT code (8 atoms): 26 s on 16 vCPUs (Intel Xeon).", "melt, quench and vibrations of the glass with PET-MAD, 6 runs (100 atoms): 2,168 to 2,248 s each on 4 vCPUs (AMD EPYC).", "r²SCAN relaxation of the glass in our DFT code, 6 runs (100 atoms): 132 to 803 s each on 16 vCPUs (AMD EPYC, Intel Xeon).", "levels of the glass in our DFT code, once with HSE06 and twice with dielectric-dependent PBE0, 6 runs (100 atoms): 270 to 568 s each on 16 vCPUs (AMD EPYC, Intel Xeon).", "melt and quench of the insulator on the channel with PET-MAD, 10 runs (211 atoms): 641 to 1,062 s each on 16 vCPUs (AMD EPYC, Intel Xeon).", "r²SCAN relaxation of the stack in our DFT code, 10 runs (211 atoms): 128 to 222 s each on 16 vCPUs (AMD EPYC, Intel Xeon)."]}